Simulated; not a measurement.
{"formula": "ThP2S6", "space_group": "P4_2/m", "property": "Bader charges", "method": {"name": "r²SCAN+rVV10, with Bader's analysis of the density", "program": "our DFT code", "known_error": "In our tests on over 100 crystals, our DFT code's and VASP's mean charges of an element differed by 0.01 e in the median, and by about 0.3 e at most, in perchlorates, where our DFT code's match a calculation with all the electrons."}, "notes": ["A Bader charge is not an oxidation state: in a salt it's usually smaller, and in an alloy it also counts how the atoms share the space.", "Our own script averages the atoms' charges, and gives any maximum of the density on a bond between two like atoms of a non-metal or metalloid to those atoms.", "The values leave out spin–orbit coupling.", "The remaining notes are on the crystal's structure and ground state.", "The gap in r²SCAN+rVV10 is typically 20 to 30% too narrow, by our tests."], "structure": {"cell": {"a": 6.887, "c": 9.926}, "sites": [["Th", "2e", 0, 0, 0.25], ["P", "4j", 0.0631, 0.3501, 0], ["S", "4j", 0.1787, 0.8237, 0], ["S", "8k", 0.2205, 0.3251, 0.1697]], "relaxed_in": "r²SCAN+rVV10", "starting_structure": "a calculated one from the Materials Project"}, "values": {"mean_charges_e": {"Th": 2.39, "P": 1.35, "S": -0.85}, "mean_basin_volumes_Å3": {"Th": 20.2, "P": 10.6, "S": 31.0}}, "ground_state": {"method": "r²SCAN+rVV10", "program": "our DFT code", "energy_above_hull_meV_per_atom": 0, "magnetic_order": "none"}, "notes_on_the_results": {"notes": ["The basins leave out 3% of the cell, where the density is under 0.001 electrons per bohr³."]}, "run_times": {"this_property": ["Our DFT code, r²SCAN+rVV10 single point with Bader charges (18 atoms, 96 k-points): 12 s on 16 vCPUs (AMD EPYC)."]}}